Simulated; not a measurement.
{"formula": "Ag3FePd3O8", "space_group": "C2/m", "property": "plasma frequency and Fermi velocity", "method": {"name": "r²SCAN+U (U = 2.5 eV on Fe)", "program": "The DFT code and BoltzTraP2 26.3.1", "known_error": "In our tests on 28 metals, its plasma frequencies missed the measured ones by 13% in the median and were mostly too high, most of all in the magnets Fe and FeSn, at 1.7 and 2.6 times the measured."}, "notes": ["BoltzTraP2 interpolated the bands from 2806 irreducible k-points. The sums over the Fermi surface are at 300 K, without spin–orbit coupling. The plasma frequency is Drude's, unscreened. All electrons are taken to have one mean free path λ, which isn't calculated. Correlations that make electrons heavier are left out.", "These figures depend on the U, and this method can leave a real Mott insulator metallic.", "These are the figures of the magnetic order that is given, and can change much with that order.", "The remaining notes are on the crystal's structure and ground state.", "r²SCAN+U can choose the wrong magnetic order, or give one to a crystal that really has none."], "caution": "The crystal's structure or ground state is in some doubt; see the notes after the results.", "values": {"plasma_frequency_eV": 0.77, "rms_fermi_velocity_1e5_m_per_s": 1.05, "resistivity_times_mean_free_path_1e-16_ohm_m2": 96.0, "lowest_plasma_frequency_eV": 0.27, "highest_plasma_frequency_eV": 0.96, "resistivity_times_mean_free_path_along_best_axis_1e-16_ohm_m2": 62.5, "resistivity_times_mean_free_path_along_worst_axis_1e-16_ohm_m2": 524}, "structure": {"cell": {"a": 10.705, "b": 6.158, "c": 7.156, "beta": 118.77}, "sites": [["Ag", "2a", 0, 0, 0], ["Ag", "4e", 0.25, 0.25, 0], ["Fe", "2d", 0, 0.5, 0.5], ["Pd", "2c", 0, 0, 0.5], ["Pd", "4f", 0.25, 0.25, 0.5], ["O", "4i", 0.1202, 0, 0.3227], ["O", "4i", 0.3828, 0, 0.653], ["O", "8j", 0.1366, 0.2487, 0.6636]], "relaxed_in": "r²SCAN+U (U = 2.5 eV on Fe)", "starting_structure": "a calculated one from the Alexandria database"}, "ground_state": {"method": "r²SCAN+U", "program": "dft", "energy_above_hull_meV_per_atom": 90, "magnetic_order": "antiferromagnetic", "kind_of_order_is_decided_in_this_method": false}, "notes_on_the_results": {"notes": ["The plasma frequency is 0.96 eV along b, 0.90 along a and 0.27 normal to the ab plane, with a root mean square of 0.77. On their own k-mesh, these sums have 0.29 states per eV and atom at the Fermi level.", "The resistivity times λ is 62.5 × 10⁻¹⁶ Ω m² along b, 74.9 along a and 524 normal to the ab plane, with a harmonic mean of 96.0.", "The remaining notes are on the crystal's structure and ground state.", "Started from a learned potential's guess instead, DFT relaxes the crystal into another form, with space group C2/m and 13.91 Å³ per atom, which is 3 meV per atom lower.", "The crystal comes out as a metal with its U, which suits insulators: a U favours moments, and an order of charges or orbitals that would open a gap can be missed."]}, "run_times": {"this_property": ["r²SCAN+U single point with band energies, 21 runs (30 atoms, 240 k-points, spin-polarised): from 1.9 min (bands at 57 k-points) to 8.4 min (bands at 320 k-points) on 16 vCPUs, summing to 83 min.", "BoltzTraP2, band interpolation and Boltzmann transport, 5 runs (30 atoms, 12 bands): from 4 s (57 irreducible k-points) to 41 s (2,806 irreducible k-points) on 4 vCPUs (AMD EPYC), summing to 59 s.", "Together these used 22 vCPU-hours."]}}